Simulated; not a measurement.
{"formula": "Ag3Zn5", "space_group": "Cmmm", "property": "orbital make-up of the electronic states", "method": {"name": "r²SCAN, with Löwdin's projections of the states", "program": "our DFT code", "known_error": "In our tests on 61 crystals, our DFT code and VASP agreed within 0.05 eV on a centre and 1 point on a share nine times in ten, but another choice of orbitals often changes a share by 10 to 60% of itself, and typically moves a centre by 0.1 eV, or by 0.3 for an early metal's d and 0.7 for a metal's p."}, "notes": ["Our DFT code projects the states on free atoms' orbitals, made orthogonal by Löwdin's method, and our own script averages over energy, so counts and shares are approximate.", "A shell's centre is the mean energy of the middle 80% of its filled states, over all its element's atoms, and its marks are the means around their 10% and 90% points. Its count includes its share of the bonds, so a formally empty shell has one too.", "In our tests against measurement (in arXiv:1505.05245 and arXiv:2007.11150), r²SCAN put the d states of Zn and Cd 1.6 to 3.2 eV too high.", "Energies are from the Fermi level, and states are counted down to −12 eV, or −17 for Zn 3d. A shell may have gaps between its marks, so its centre is a mean and needn't be a level. Weight in a distant band can pull a mark far out, and the centre too.", "Densities of states are of both spins, and are converged to about 5%, except beside narrow peaks and in dips. Those at the Fermi level are averaged over about 0.1 eV, so beside a steep edge they take in its tail."], "caution": "Some of these results are doubtful; see the notes after them.", "values": {"filled_shells": {"Ag 4d": {"electrons_per_atom": 9.9, "centre_eV": -5.58, "lower_mark_eV": -7.1, "upper_mark_eV": -4.5}, "Zn 3d": {"electrons_per_atom": 10.0, "centre_eV": -7.95, "lower_mark_eV": -8.4, "upper_mark_eV": -7.2}}, "states_at_the_fermi_level_per_eV_per_atom": 0.22, "mean_states_per_eV_per_atom_in_ranges_from_the_fermi_level": {"−1.5 to 0 eV": 0.25, "−0.3 to 0 eV": 0.24, "0 to 0.3 eV": 0.23, "0 to 1.5 eV": 0.27}, "shares_at_the_fermi_level_percent": {"Ag 4d": 5, "Zn 3d": 1, "the rest": 94}, "states_at_the_fermi_level_per_eV_per_atom_of_its_element": {"Ag 4d": 0.031, "Zn 3d": 0.004}}, "structure": {"cell": {"a": 7.614, "b": 7.983, "c": 3.998}, "sites": [["Ag", "2a", 0, 0, 0], ["Ag", "4j", 0, 0.2604, 0.5], ["Zn", "2b", 0.5, 0, 0], ["Zn", "4e", 0.25, 0.25, 0], ["Zn", "4h", 0.2457, 0, 0.5]], "relaxed_in": "r²SCAN", "starting_structure": "a calculated one from the Alexandria database"}, "ground_state": {"method": "r²SCAN", "program": "our DFT code", "energy_above_hull_meV_per_atom": 35, "magnetic_order": "none"}, "notes_on_the_results": {"notes": ["Within 1.5 eV of the Fermi level the density of states, per eV and atom and averaged over about 0.1 eV, is highest (0.30) at +0.80 eV. Within 1.5 eV of the Fermi level it is lowest (0.22) at the Fermi level.", "The rest of the states lies in shells that aren't named, such as most elements' outer s, or in no orbital, as between the atoms. At the Fermi level it is so large that the named shells are a poor description. Most metals' empty p shells aren't projected on, so their neighbours' counts and shares take in part of that weight."]}, "run_times": {"this_property": ["Our DFT code, r²SCAN single point with density of states (8 atoms, 441 k-points, 2,448-point k-mesh for the density of states): 20 s on 16 vCPUs (AMD EPYC)."]}}